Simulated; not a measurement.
{"formula": "Pd5Cu2Ag5", "space_group": "C2/m", "property": "optical response and colour of a metal", "method": {"name": "r²SCAN", "program": "dft", "known_error": "In our tests on 21 metals, its reflectance near 633 nm missed the measured one by 4 percentage points in the median, but by 19 to 28 in copper, TiN and AuAl₂, and in an earlier test by 38 in VN."}, "notes": ["The spectrum is that of independent particles, without local fields or spin–orbit coupling. The free electrons' damping isn't calculated, but taken as 0.1 eV. The transitions between bands are smeared by 0.1 eV, and their lifetimes, which would smooth peaks and dips, are left out.", "A reflectance is a flat surface's at normal incidence, and the colour is that of its mirror reflection in daylight. They and ε are means over polarisations. The film is free-standing and has that mean ε, and the sunlight is AM1.5G. The sphere is far smaller than the wavelength, and a value for a range is a mean over photon energy.", "r²SCAN puts the filled d bands of Ag too high, so any transitions from them begin too low, in a true metal by some tenths of an eV.", "The lowest plasmon is taken as the first energy at which ε₁ rises through zero with an ε₂ under 2, or under 5 if that zero is sharp."], "structure": {"cell": {"a": 11.91, "b": 3.887, "c": 8.93, "beta": 117.14}, "sites": [["Pd", "2a", 0, 0, 0], ["Pd", "4i", 0.0772, 0, 0.7491], ["Pd", "4i", 0.1681, 0, 0.497], ["Cu", "4i", 0.4172, 0, 0.7444], ["Ag", "2d", 0, 0.5, 0.5], ["Ag", "4i", 0.2471, 0, 0.2517], ["Ag", "4i", 0.3375, 0, 0.0008]], "relaxed_in": "r²SCAN", "starting_structure": "a calculated one from the Alexandria database"}, "values": {"unscreened_plasma_energy_of_free_electrons_eV": 5.84, "least_unscreened_plasma_energy_over_polarisations_eV": 5.55, "polarisation_of_plasmon_and_onset": "in the direction in which the crystal conducts best", "lowest_plasmon_eV": null, "interband_onset_eV": null, "reflectance_percent": {"450 nm": 52, "550 nm": 57, "633 nm": 60, "650 nm": 60}, "permittivity_at_633_nm": {"ε1": -6.6, "ε2": 16}, "interband_ε2": {"0.5 eV": 22, "0.75 eV": 17, "1 eV": 23, "1.25 eV": 24, "1.5 eV": 20, "2 eV": 15, "3 eV": 9.6, "5 eV": 4.7}, "plasmonic_quality_−ε1/ε2_at_633_nm": 0.42, "colour_CIELAB": {"L*": 80, "a*": 1, "b*": 5, "C*": 5}, "sunlight_absorbed_by_an_opaque_piece_percent": 36, "daylight_through_a_10_nm_film_percent": 30, "width_of_hyperbolic_range_eV": 0.0, "absorption_of_a_small_sphere_in_water_um2_per_um3": {"400 to 700 nm": 22, "700 to 1350 nm": 5.7}, "mean_interband_ε2_from_800_to_2500_nm": 21}, "ground_state": {"method": "r²SCAN", "program": "dft", "energy_above_hull_meV_per_atom": 43, "magnetic_order": "none"}, "notes_on_the_results": {"notes": ["The free electrons' plasma energy is 5.84 eV (6.2 along b, 5.8 at 38° from a and 5.5 at 11° from c). The plasmon is given for light polarised in the direction in which the crystal conducts best. That polarisation's ε₁ first rises through zero at 6.99 eV, but with an ε₂ of 2.4 that is too damped to count as a plasmon. With such a loss a zero counts only if its width is under a fifth of its energy, and this one's width is 6.38 eV. That polarisation has no plasmon up to 24 eV.", "Up to 8 eV, the mean ε₂ of the transitions between bands has a local peak of 25 at 1.2 eV. For light polarised in the direction in which the crystal conducts best, the ε₂ of the transitions between bands is already over 1 at 0.3 eV, the lowest energy that is looked at, so no onset is given.", "At 633 nm, depending on the polarisation, the reflectance runs from 58 to 61%, a contrast of 3 points.", "The absorption of a small sphere of it in water has no strong, clear peak between 0.5 and 5 eV, but rises to 101 μm² per μm³ by 5 eV. The sphere's plasmon needs ε₁ near −3.5 and a small ε₂.", "From 6.82 eV to 6.98 eV, ε₁ is negative for one polarisation and positive for another. But to count as hyperbolic it has to be larger in size than ε₂ in both, and no such range is 0.05 eV wide. Within that stretch it comes nearest at 6.90 eV, where ε is −0.06 + 2.4i along b and 0.06 + 2.5i at 30° from a."]}, "run_times": {"this_property": ["r²SCAN single point with independent-particle optics (12 atoms, 400 k-points, 194 bands, k·p interpolation between the k-points): 2.0 min on 16 vCPUs (Intel Xeon)."]}}